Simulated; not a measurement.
{"formula": "RbRh(SeO4)2", "space_group": "R-3", "property": "electric field gradients and quadrupole couplings", "method": {"name": "r²SCAN", "program": "dft", "known_error": "In our tests on 74 crystals, 83 quadrupole couplings of various elements lay typically 10% from the measured ones, and within 25% four times in five, though small ones can be far off."}, "notes": ["The gradients are for atoms at rest. Vzz is the tensor's principal value of largest size. A coupling is the size of eQVzz/h, for the isotope's tabulated quadrupole moment Q (Stone, IAEA, INDC(NDS)-0833, 2021). A site's number counts its element's sites in the structure's order.", "The remaining notes are on the crystal's structure and ground state.", "In our tests on compounds of Rh, Ir, Pd, Pt or Au with oxygen or a halogen, the gap in r²SCAN was typically 30 to 50% narrower than HSE06's, which may itself be too wide."], "values": {"sites": {"Rb": {"Vzz_1e21_V_per_m2": 4.92, "asymmetry": 0.0, "Vzz_axis": "along c", "isotope": "87Rb", "quadrupole_coupling_size_MHz": 15.9, "highest_NQR_line_MHz": 7.93}, "Rh": {"Vzz_1e21_V_per_m2": -3.16, "asymmetry": 0.0}, "Se": {"Vzz_1e21_V_per_m2": -7.14, "asymmetry": 0.0}, "O1": {"Vzz_1e21_V_per_m2": 17.6, "asymmetry": 0.0, "isotope": "17O", "quadrupole_coupling_size_MHz": 10.9, "highest_NQR_line_MHz": 3.28}, "O2": {"Vzz_1e21_V_per_m2": 17.7, "asymmetry": 0.57, "isotope": "17O", "quadrupole_coupling_size_MHz": 11.0, "highest_NQR_line_MHz": 3.12}}}, "structure": {"cell": {"a": 4.911, "c": 26.084}, "sites": [["Rb", "3a", 0, 0, 0], ["Rh", "3b", 0, 0, 0.5], ["Se", "6c", 0, 0, 0.2328], ["O", "6c", 0, 0, 0.2949], ["O", "18f", -0.0029, 0.3454, 0.12]], "relaxed_in": "r²SCAN", "starting_structure": "a calculated one from the Alexandria database"}, "ground_state": {"method": "r²SCAN", "program": "dft", "energy_above_hull_meV_per_atom": 3, "magnetic_order": "none"}, "run_times": {"this_property": ["r²SCAN single point with electric field gradients (12 atoms, 256 k-points): 10 s on 4 vCPUs (Intel Xeon)."]}}